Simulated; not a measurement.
{"formula": "Ti9InGa2", "space_group": "P4/mmm", "property": "relaxed structure and formation energy", "method": {"name": "r²SCAN", "program": "dft", "known_error": "On alloys and other crystals with few anions or none in our tests, it missed measured formation enthalpies by 0.05 eV per atom and volumes by 1.5% on average. Its competing phases and elements may have used any of our builds. Put on one zero, their energies agreed within 0.13 meV per atom in nine of ten, but about one magnetic run in fifty ended in another state."}, "notes": ["A learned potential took the relaxation's first steps, and DFT finished it. No distortion of lower symmetry was looked for, except any that an order of spins or orbitals brings, so the crystal may be unstable against one.", "The hull is built from a list of measured and predicted phases of these elements, in the same method. Most of those were relaxed by a learned potential and then loosely by DFT, which in a few left the potential's cell as it was.", "In our tests the cohesive energies of 22 transition metals missed by 0.4 eV per atom on average, and a compound carries its elements' errors in proportion.", "The states at the Fermi level are averaged over about 0.1 eV.", "A label such as Ti1 counts that element's sites, in the structure's order.", "The formation energy is relative to ω-Ti (lower in r²SCAN than its usual form), tetragonal In and α-Ga.", "Our list of phases has no other structure of this formula, so none was compared.", "r²SCAN can give a metal moments that are too large, or that the real one lacks, and can choose the wrong order."], "caution": "Some of these results are doubtful; see the notes after them.", "values": {"formation_energy_eV_per_atom": -0.278, "energy_above_hull_meV_per_atom": 19, "cohesive_energy_eV_per_atom": 4.46, "band_gap_eV": 0.0, "states_at_fermi_level_per_eV_per_atom": 0.84, "unenhanced_sommerfeld_coefficient_mJ_per_K2_per_mol_of_atoms": 1.97, "density_g_per_cm3": 5.63, "volume_Å3_per_atom": 16.83, "magnetic_order": "antiferromagnetic", "kind_of_order_is_decided_in_this_method": false, "net_moment_μB_per_formula_unit": 0.0, "dimensions_of_bonding": 3, "is_polar": false, "nearest_neighbours_Å": {"Ti–Ga": 2.82, "Ti–Ti": 2.83, "Ti–In": 2.89}, "neighbours": {"Ti1": "4 In at 2.89 Å and 8 Ti at 2.95 Å [cuboctahedron]", "Ti2": "8 Ti (4 at 2.83 and 4 at 2.89 Å) and 4 Ga at 2.84 Å [cuboctahedron]", "Ti3": "8 Ti at 2.83 Å and 4 Ga at 2.89 Å [cuboctahedron]", "Ti4": "2 Ga at 2.82 Å, 8 Ti (2 at 2.83, 4 at 2.89 and 2 at 2.95 Å) and 2 In at 2.95 Å [cuboctahedron]", "In": "12 Ti (4 at 2.89 and 8 at 2.95 Å) [cuboctahedron]", "Ga": "12 Ti (4 at 2.82, 4 at 2.84 and 4 at 2.89 Å) [cuboctahedron]"}, "shortest_distances_of_other_pairs_Å": {"Ga–Ga": 3.94}, "lowest_mixture_of_other_formulas": [{"formula": "Ti3Ga", "space_group": "P6_3/mmc", "share_of_atoms": 0.667, "formation_energy_eV_per_atom": -0.346, "structure_is_from": "the Materials Project"}, {"formula": "Ti3In", "space_group": "I4/mmm", "share_of_atoms": 0.333, "formation_energy_eV_per_atom": -0.197, "structure_is_from": "the Materials Project"}], "energy_above_that_mixture_meV_per_atom": 19}, "structure": {"cell": {"a": 4.088, "c": 12.083}, "sites": [["Ti", "1a", 0, 0, 0], ["Ti", "2e", 0, 0.5, 0.5], ["Ti", "2g", 0, 0, 0.338], ["Ti", "4i", 0, 0.5, 0.1757], ["In", "1c", 0.5, 0.5, 0], ["Ga", "2h", 0.5, 0.5, 0.3369]], "relaxed_in": "r²SCAN", "before_relaxation": {"source": "a calculated one from the Alexandria database", "space_group": "P4/mmm", "cell": {"a": 4.067, "c": 12.209}, "sites": [["Ti", "1a", 0, 0, 0], ["Ti", "2e", 0, 0.5, 0.5], ["Ti", "2g", 0, 0, 0.3377], ["Ti", "4i", 0, 0.5, 0.1758], ["In", "1c", 0.5, 0.5, 0], ["Ga", "2h", 0.5, 0.5, 0.3368]]}}, "notes_on_the_results": {"notes": ["The magnetic order is undecided, since the lowest states are too close to rank with confidence."]}, "run_times": {"relaxation_and_ground_state": ["The learned potential PET-MAD, first guess at the structure, which DFT may not use (12 atoms): 12 s on 4 vCPUs (Intel Xeon).", "r²SCAN single point, 2 runs (12 atoms, spin-polarised): 38 s (50 k-points) and 44 s (256 k-points, light settings) on 4 vCPUs (AMD EPYC).", "r²SCAN relaxation, 12 runs: from 15 s (12 atoms, 243 k-points, 6 steps) to 61 s (24 atoms, 98 k-points, spin-polarised, 5 steps) on 16 vCPUs (AMD EPYC), summing to 7.4 min.", "r²SCAN single point, 24 runs (12 atoms): from 9 s (200 k-points, light settings) to 2.7 min (200 k-points, spin-polarised, light settings) on 4 vCPUs (AMD EPYC), summing to 20 min.", "r²SCAN single point, 63 runs (spin-polarised): from 14 s (12 atoms, 200 k-points, light settings) to 67 s (24 atoms, 100 k-points, light settings) on 16 vCPUs (AMD EPYC), summing to 28 min.", "r²SCAN single point with band energies (24 atoms, 242 k-points, bands at 70 k-points, spin-polarised): 50 s on 16 vCPUs (AMD EPYC).", "Together these used 11 vCPU-hours."]}}